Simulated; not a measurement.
{"formula": "NaTlUCl6", "space_group": "P-31c", "property": "orbital make-up of the electronic states", "method": {"name": "r²SCAN+U (U = 1 eV on uranium), with Löwdin's projections of the states", "program": "dft", "known_error": "We haven't tested it with a U on an f shell, and without a U another choice of orbitals often changes a share by 10 to 60% of itself, and typically moves a centre by 0.1 eV, or by 0.3 for an early metal's d and 0.7 for a metal's p."}, "notes": ["The DFT code projects the states on free atoms' orbitals, made orthogonal by Löwdin's method, and our own script averages over energy, so counts and shares are approximate.", "A shell's centre is the mean energy of the middle 80% of its filled states, over all its element's atoms, and its marks are the means around their 10% and 90% points. Its count includes its share of the bonds, so a formally empty shell has one too.", "Energies are from the valence-band top, and states are counted down to −12 eV, or −17 for Tl 6s, Tl 6p, U 6d and Cl 3p. A shell may have gaps between its marks, so its centre is a mean and needn't be a level. Weight in a distant band can pull a mark far out, and the centre too.", "The U lowers the filled states of the shell that it acts on and raises the empty ones, so these figures depend on its size.", "In reality the 5f states of U are much changed by spin–orbit coupling and by correlation, which are left out, so their figures are only a rough guide.", "The shares of the highest filled and the lowest empty state are means over any states that are degenerate with them. Those within 0.3 eV can differ, since a flatter band nearby can outweigh that state.", "The rest of the states lies in shells that aren't named, such as most elements' outer s, or in no orbital, as between the atoms. Most metals' empty p shells aren't projected on, so their neighbours' counts and shares take in part of that weight.", "The d shell of U is wide enough to take in part of the neighbours' states, so its weight in the filled states can be too high.", "These states are calculated without spin–orbit coupling, which would split Tl 6p.", "The remaining notes are on the crystal's structure and ground state.", "The ground state's moments on uranium are the spins alone, without the orbital moments that spin–orbit coupling brings. The real moments on uranium, and their order, may be quite different, or they may vanish.", "In our tests on UO₂, CeO₂ and CeF₃, the gap in r²SCAN+U was about 1 to 3 eV too narrow (against the measured gaps in Chen and Kaltsoyannis, J. Phys. Chem. C 126, 11426, 2022; Lukens et al., Chemical Science, 2023; and Itoh et al., Journal of Luminescence, 2009).", "With spin–orbit coupling a gap in r²SCAN+U is usually too narrow, so it needn't be nearer the real one than the gap without.", "r²SCAN+U can choose the wrong magnetic order, or give one to a crystal that really has none."], "caution": "The crystal's structure or ground state is in some doubt; see the notes after the results.", "structure": {"cell": {"a": 7.1, "c": 13.579}, "sites": [["Na", "2c", "1/3", "2/3", 0.25], ["Tl", "2b", 0, 0, 0], ["U", "2d", "2/3", "1/3", 0.25], ["Cl", "12i", 0.0177, 0.377, 0.6374]], "relaxed_in": "r²SCAN+U (U = 1 eV on uranium)", "starting_structure": "a calculated one from the Alexandria database"}, "values": {"filled_shells": {"Tl 6s": {"electrons_per_atom": 2.0, "centre_eV": -3.45, "lower_mark_eV": -4.7, "upper_mark_eV": -1.1}, "Tl 6p": {"electrons_per_atom": 0.6, "centre_eV": null, "lower_mark_eV": null, "upper_mark_eV": -2.1}, "U 6d": {"electrons_per_atom": 2.1, "centre_eV": null, "lower_mark_eV": null, "upper_mark_eV": -2.5}, "U 5f": {"electrons_per_atom": 2.7, "centre_eV": -0.81, "lower_mark_eV": -2.4, "upper_mark_eV": -0.1}, "Cl 3p": {"electrons_per_atom": 5.4, "centre_eV": -2.42, "lower_mark_eV": -3.5, "upper_mark_eV": -1.6}}, "shares_within_0.3_eV_of_the_valence_band_top_percent": {"U 5f": 83, "Cl 3p": 14, "Tl 6s": 1, "the rest": 1}, "shares_within_0.3_eV_of_the_conduction_band_bottom_percent": {"U 5f": 86, "Cl 3p": 11, "Tl 6p": 1, "the rest": 2}, "shares_of_the_highest_filled_state_percent": {"U 5f": 73, "Cl 3p": 21, "Tl 6s": 4, "the rest": 2}, "shares_of_the_lowest_empty_state_percent": {"U 5f": 87, "Cl 3p": 9, "Tl 6p": 1, "the rest": 2}, "other_spins_edge_below_the_valence_band_top_eV": 0.76, "other_spins_edge_above_the_conduction_band_bottom_eV": 0.92, "top_and_bottom_have_opposite_spins": false}, "ground_state": {"method": "r²SCAN+U", "program": "dft", "energy_above_hull_meV_per_atom": 3, "magnetic_order": "ferromagnetic", "kind_of_order_is_decided_in_this_method": false}, "notes_on_the_results": {"notes": ["Part of Tl 6p lies far down, among the s bands, which pull its lower mark down to −14.5 eV, and can pull its centre too, which comes out at −5.03 eV, so neither is given as a value.", "Part of U 6d lies far down, among the s bands, which pull its lower mark down to −14.7 eV, and can pull its centre too, which comes out at −5.21 eV, so neither is given as a value.", "The remaining notes are on the crystal's structure and ground state.", "The magnetic order is undecided, since the lowest states are too close to rank with confidence. The spins lie 7.1 Å or more apart and hardly couple, so they would be paramagnetic at all but the lowest temperatures.", "The gap depends on the order: in r²SCAN+U and on the same k-points, another state, with opposed spins and no net moment, has a gap that is 0.06 eV wider.", "The electrons with a U may settle in several states, and this is the lowest that a search found in this cell."]}, "run_times": {"this_property": ["r²SCAN+U single point with density of states (18 atoms, 48 k-points, 324-point k-mesh for the density of states, spin-polarised): 2.0 min on 16 vCPUs (Intel Xeon)."]}}